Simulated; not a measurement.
{"formula": "LiSrYS3", "space_group": "C2/m", "property": "spin–orbit splittings at the band edges", "method": {"name": "r²SCAN with spin–orbit coupling", "program": "dft", "known_error": "In our tests on 11 semiconductors with no atom heavier than tellurium, r²SCAN's split-off energies were typically 5% under the measured ones (in Carrier and Wei, arXiv:cond-mat/0403409), while its gaps are usually too narrow, and its spin splittings have had only one test against measurement (Sakano et al., arXiv:1205.3005)."}, "notes": ["The bands, and so the gap, were made self-consistent with spin–orbit coupling, with no atom moved.", "The crystal has an inversion, which with time reversal keeps every level twofold, so no band's spins are split.", "Coordinates of k are in the reciprocal axes of the conventional cell.", "The remaining notes are on the crystal's structure and ground state.", "The gap in r²SCAN is typically 20 to 30% too narrow, by our tests."], "values": {"r²SCAN_gap_without_the_coupling_eV": 2.07, "r²SCAN_gap_with_the_coupling_eV": 2.07, "valence_top_at": "zone-boundary point k = (1, 0, −0.5)", "conduction_bottom_at": "zone-boundary point k = (1, 0, 0)", "valence_spin_splitting_meV": 0, "valence_spin_splitting_coefficient_α_eV_Å": 0, "conduction_spin_splitting_meV": 0, "conduction_spin_splitting_coefficient_α_eV_Å": 0}, "structure": {"cell": {"a": 16.955, "b": 3.966, "c": 8.319, "beta": 104.23}, "sites": [["Li", "4i", 0.0014, 0, 0.7009], ["Sr", "4i", 0.3661, 0, 0.9349], ["Y", "4i", 0.3346, 0, 0.4122], ["S", "2a", 0, 0, 0], ["S", "2d", 0, 0.5, 0.5], ["S", "4i", 0.1676, 0, 0.3593], ["S", "4i", 0.1747, 0, 0.8141]], "relaxed_in": "r²SCAN", "starting_structure": "a calculated one, made by putting other elements into a structure from the Materials Project or the Crystallography Open Database and relaxing it with the learned potential PET-OMat"}, "ground_state": {"method": "r²SCAN", "program": "dft", "energy_above_hull_meV_per_atom": 1, "magnetic_order": "none"}, "notes_on_the_results": {"notes": ["Without the coupling, neither edge is a threefold level that lies clear of the other bands, so no split-off energy is given."]}, "run_times": {"this_property": ["r²SCAN+SOC single point with band energies (12 atoms, 36 k-points, with a search for the band edges over many further k-points): 23 s on 16 vCPUs (Intel Xeon)."]}}